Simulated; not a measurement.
{"formula": "Zn2Fe3RhO8", "space_group": "R-3m", "property": "surface energy and band edges", "of": {"face": "(1 0 -1 1)", "termination": "half a plane of Fe, with Zn at 0.62 Å beneath it as cut"}, "method": {"name": "r²SCAN+U (U = 2.5 eV on Fe) on a slab", "program": "dft"}, "notes": ["The cut leaves half of one plane on each side, and a face that ends in a whole plane can have very different values.", "The cut breaks 9.7 Fe–O (2.03 Å) and 6.5 Zn–O (1.98 Å) bonds per nm², for the two new faces together.", "With a U, the d or f electrons at a face may have several states, and no other was sought.", "The slab is bare and stoichiometric. A learned potential (PET-OMat) chose its cut and starting positions, from which r²SCAN+U relaxed it, with its middle held.", "The remaining notes are on the crystal's structure and ground state.", "In our tests on oxides, the gap in r²SCAN with a U missed measured ones by 0.5 eV on average, and was about as often too wide as too narrow.", "r²SCAN+U can choose the wrong magnetic order, or give one to a crystal that really has none."], "caution": "Some of these results are doubtful; see the notes after them.", "values": {"surface_energy_J_per_m2": null, "ionisation_energy_eV": null, "electron_affinity_eV": null}, "structure": {"cell": {"a": 5.986, "c": 14.63}, "sites": [["Zn", "6c", 0, 0, 0.373], ["Fe", "9d", 0.5, 0, 0.5], ["Rh", "3a", 0, 0, 0], ["O", "6c", 0, 0, 0.2395], ["O", "18h", 0.155, 0.845, 0.0874]], "relaxed_in": "r²SCAN+U (U = 2.5 eV on Fe)", "starting_structure": "a guess, made by putting other elements into another crystal's structure, and relaxing or resizing it with learned potentials", "slab": {"atoms": 140, "thickness_A": 24.4, "surface_cell": {"a": 5.99, "b": 10.35, "gamma": 90.0}}}, "ground_state": {"method": "r²SCAN+U", "program": "dft", "energy_above_hull_meV_per_atom": 0, "magnetic_order": "antiferromagnetic"}, "notes_on_the_results": {"notes": ["Those differ slightly, which adds to the error of any difference between the runs, and can by itself fail a check.", "The slab, or the cell that it's set against, may not have kept the crystal's state of spins and orbitals, since the slab has under a quarter of that cell's gap. So its figures are unreliable, and none is given as a value."], "on_the_method": {"known_error": "None applies, since it gives no value."}}, "run_times": {"this_property": ["The learned potential PET-OMat, first guess at the structure, which DFT may not use (28 atoms): 15 s on 4 vCPUs (AMD EPYC).", "The learned potential PET-OMat, screening and relaxations of candidate slabs, 4 runs: from 52 s (at most 96 atoms, 1 face) to 11 min (at most 200 atoms, 8 faces) on 16 vCPUs (AMD EPYC), summing to 18 min.", "r²SCAN+U single point, 17 runs (spin-polarised): from 39 s (28 atoms, 120 k-points) to 39 min (140 atoms, 50 k-points, cell with vacuum) on 16 vCPUs (AMD EPYC), summing to 2.2 h.", "r²SCAN+U single point, 3 runs (28 atoms, spin-polarised): from 48 s to 68 s (both of those: 48 k-points) on 4 vCPUs (AMD EPYC), summing to 2.9 min.", "r²SCAN+U single point, 3 runs (140 atoms, spin-polarised, cell with vacuum): from 17 min (60 k-points) to 31 min (50 k-points) on 32 vCPUs (AMD EPYC), summing to 69 min.", "r²SCAN+U relaxation in a fixed cell, 5 runs (spin-polarised, cell with vacuum): from 51 s (56 atoms, 9 k-points, 5 steps) to 6.5 min (84 atoms, 28 k-points, 3 steps) on 16 vCPUs (AMD EPYC), summing to 19 min.", "r²SCAN+U relaxation in a fixed cell (140 atoms, 28 k-points, spin-polarised, cell with vacuum, 4 steps): 9.4 min on 32 vCPUs (AMD EPYC).", "r²SCAN+U single point with band energies (140 atoms, 15 k-points, bands at 18 k-points, spin-polarised, cell with vacuum): 12 min on 16 vCPUs (AMD EPYC).", "r²SCAN+U single point with band energies (28 atoms, 36 k-points, bands at 1 k-point, spin-polarised): 24 s on 4 vCPUs (AMD EPYC).", "r²SCAN+U single point with band energies (140 atoms, 60 k-points, bands at 18 k-points, spin-polarised, cell with vacuum): 24 min on 32 vCPUs (AMD EPYC).", "HSE06 single point with band energies (28 atoms, 36 k-points, bands at 2 k-points, spin-polarised): 79 s on 16 vCPUs (AMD EPYC).", "HSE06 single point, 3 runs (spin-polarised, cell with vacuum): from 20 min (84 atoms, 6 k-points) to 29 min (56 atoms, 16 k-points) on 16 vCPUs (AMD EPYC), summing to 74 min.", "r²SCAN+U relaxation in a fixed cell, with its SCF unconverged (56 atoms, 49 k-points, spin-polarised, cell with vacuum): 13 min on 16 vCPUs (AMD EPYC).", "r²SCAN+U relaxation in a fixed cell (56 atoms, 49 k-points, spin-polarised, cell with vacuum, 4 steps): 34 min on 32 vCPUs (AMD EPYC).", "r²SCAN+U relaxation in a fixed cell (84 atoms, 49 k-points, spin-polarised, cell with vacuum, 5 steps): 61 min on 16 vCPUs (AMD EPYC).", "r²SCAN+U single point, 3 runs (spin-polarised, cell with vacuum): from 1.9 min (56 atoms, 16 k-points) to 31 min (84 atoms, 100 k-points) on 16 vCPUs (AMD EPYC), summing to 41 min.", "r²SCAN+U single point with band energies (84 atoms, 100 k-points, bands at 12 k-points, spin-polarised, cell with vacuum): 41 min on 16 vCPUs (AMD EPYC).", "Together these used 181 vCPU-hours.", "These runs were for 6 cuts of its faces together."]}}